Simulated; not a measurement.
{"material": "amorphous SiO₂/largely crystalline HfO₂ with an oxide layer of 75% Y and 25% La", "family": "dipole layers between amorphous silica and largely crystalline hafnia", "design": {"dopant": "Y", "codopant": "La", "share": 25}, "added_cations_1e14_per_cm2": {"La": 1.81, "Y": 5.44}, "method": "Learned potentials made this structure. NEP89 quenched the two films, and PET-MAD relaxed them, and then, with every mass set to 25 u, melted the middle of the stack at 5000 K, held it at 3200 K for 4.5 ps, cooled it to 1400 K in 9 ps and then to 100 K, and relaxed it. r²SCAN at 500 eV (PAW, Γ point, dipole correction) then relaxed it for up to 12 steps, towards 0.12 eV/Å. Atoms tagged 0 stayed where the potentials put them, and those tagged 2 moved as one body. The undoped stacks' and crystalline oxides' values were calculated beforehand in the DFT code, with the same PAW files. A threshold shift is the vacuum step of a blank, which is the same stack with a layer of HfO₂, less this stack's.", "check_against_measurements": "This method missed its check: for six elements, differences between mean shifts were 0.32 V off, where 0.25 was allowed and predicting no change gives 0.44. That supports a large change's direction, and not its size. The other quantities are unchecked. Measured with Y alone, in other stacks: −0.14 V for 0.1 nm of its oxide, and −0.22 V for 0.7 nm (Zheng et al., IEEE Transactions on Electron Devices, 2022).", "limits": "There is no silicon channel, gate metal or fixed charge, and the layer was put at the interface by hand. The potentials have no explicit long-range electrostatics. PET-MAD's energies favour large dipoles more than r²SCAN's do, so it probably exaggerates differences between layers. The slab's free faces can set its gap. The melt's height is fixed by an assumed volume for each oxide, which the added thickness mostly repeats.", "note": "This is one small glass. Its step scatters from glass to glass by 0.6 to 1.2 V, depending on the layer, so only the mean of many is a prediction. A state's shares are as the DFT code divides it among the atoms, and another division would give other shares.", "zero_of_the_shifts": "The blank only adds HfO₂ to HfO₂, which should shift nothing, yet its vacuum step lies 0.26 ± 0.05 V from that of the stack with no layer, for an unknown cause. So the zero of these shifts is unsure by about that much, and those from the blank were mostly more negative than the measured ones.", "threshold_shift_of_all_cells_V": {"mean": -0.357, "standard_error": 0.072, "cells": 128, "mean_from_the_stack_with_no_layer": -0.092}, "r2SCAN": {"vacuum_step_hafnia_less_silica_eV": -1.49, "slab_gap_eV": 4.116, "highest_filled_state_shares": {"O": 0.94, "Si": 0.0, "Hf": 0.06, "Y": 0.0, "La": 0.0}, "lowest_empty_state_shares": {"O": 0.4, "Si": 0.0, "Hf": 0.59, "Y": 0.01, "La": 0.0}, "threshold_shift_V": 0.121, "largest_force_left_eV_per_angstrom": 0.083, "dopants": {"La": {"effective_coordination_number": 4.73, "oxygen_bond_angstrom": 2.386, "share_of_its_oxygens_on_Si": 0.91, "share_of_its_oxygens_on_Hf": 0.27}, "Y": {"effective_coordination_number": 5.7, "oxygen_bond_angstrom": 2.289, "share_of_its_oxygens_on_Si": 0.55, "share_of_its_oxygens_on_Hf": 0.61}}, "Si_O_Si_bridges": 36, "oxygens_on_one_Si": 24, "O_O_bonds": 0}, "structure_from_the_learned_potentials": {"cell_angstrom": [10.5, 10.5, 29.0], "elements": "O O Si O O O O Si Si O O Si O O O Si O O Si Si Si O O Si O O O Si O O Si Si O O O O O Si Si O O O Si Si O O Si O O Si O O O O O O O O O Si O Si Si O O O O Si Si O O Si Hf O O O Hf Hf O O O Hf O Hf O Hf Hf O O Hf Hf O O O O Hf O O O O Hf Hf O Hf Hf O O O O O O O O O Hf Hf Hf Hf O O O O O Hf O O Hf O O O O Hf O O O Hf Hf O O O Hf O O O Y O O Y O O O O O Y O Y Y La La O O O O Y", "tags": "10001011101011000110110111110011001110110101000100010101111001010000100011221212111121222222212221121212211211221112122212211111111212221122122111111111111111111111", "positions_angstrom": [[6.647, 2.697, 13.362], [0.514, 7.755, 7.864], [7.578, 5.099, 5.903], [5.448, 2.96, 7.257], [0.44, 7.234, 11.814], [6.96, 9.418, 5.686], [8.275, 7.215, 11.344], [8.184, 5.982, 10.256], [3.304, 0.184, 9.398], [1.35, 4.02, 5.318], [7.978, 9.599, 15.593], [0.034, 3.964, 6.303], [1.263, 2.219, 12.618], [4.663, 6.534, 16.683], [3.249, 5.728, 5.549], [6.077, 6.374, 8.157], [7.47, 6.648, 5.329], [9.541, 6.149, 9.348], [9.249, 0.133, 10.005], [3.808, 7.034, 6.313], [3.97, 6.422, 12.955], [8.648, 3.892, 14.414], [5.039, 7.69, 5.484], [7.315, 3.154, 14.829], [10.312, 2.135, 16.268], [8.104, 4.572, 11.06], [4.808, 10.124, 9.857], [4.342, 8.124, 16.671], [6.71, 7.757, 7.59], [0.316, 5.029, 7.494], [6.26, 0.457, 9.623], [1.154, 0.847, 11.751], [4.504, 6.445, 7.687], [2.979, 3.756, 7.39], [4.271, 2.141, 12.587], [6.224, 1.886, 10.303], [1.358, 4.839, 12.029], [4.164, 3.02, 8.214], [10.451, 3.733, 16.487], [9.888, 9.177, 10.443], [4.05, 3.232, 5.066], [1.674, 6.102, 9.644], [5.555, 2.891, 5.651], [9.571, 8.148, 11.678], [9.461, 0.794, 8.497], [3.743, 1.508, 8.622], [9.966, 0.881, 6.967], [7.667, 10.332, 10.279], [0.534, 10.145, 6.655], [2.902, 4.169, 5.799], [2.411, 9.718, 8.394], [6.606, 6.162, 9.695], [6.595, 4.036, 5.139], [4.384, 4.895, 12.589], [0.008, 2.388, 6.691], [4.935, 1.757, 15.114], [6.046, 0.084, 13.7], [2.994, 7.0, 11.733], [2.275, 0.597, 10.592], [0.559, 6.25, 8.505], [9.084, 4.483, 5.737], [5.415, 1.573, 13.537], [1.488, 8.949, 7.309], [4.467, 3.92, 9.504], [8.576, 0.774, 6.157], [6.12, 1.372, 5.476], [6.996, 5.216, 7.438], [7.029, 0.372, 6.412], [1.645, 6.23, 11.268], [2.605, 8.134, 6.423], [6.599, 0.377, 8.036], [6.583, 7.89, 5.965], [9.029, 7.902, 16.21], [7.58, 1.745, 15.635], [6.547, 5.548, 23.926], [1.628, 0.3, 22.12], [4.707, 3.043, 16.835], [2.739, 9.047, 22.402], [7.199, 0.258, 17.679], [9.404, 3.799, 21.921], [8.052, 5.514, 20.24], [1.677, 4.011, 19.455], [8.394, 7.21, 17.951], [9.062, 3.874, 19.574], [4.104, 2.05, 23.89], [1.369, 8.728, 17.597], [0.152, 0.297, 23.507], [4.158, 0.301, 21.926], [9.353, 2.05, 23.881], [2.742, 2.05, 22.411], [7.989, 5.548, 22.398], [9.352, 5.553, 23.877], [6.548, 9.043, 23.926], [6.113, 3.814, 18.329], [1.296, 2.048, 23.934], [5.403, 0.294, 23.511], [4.155, 3.797, 21.927], [1.24, 10.098, 12.751], [9.266, 8.618, 13.198], [6.874, 3.796, 22.119], [3.72, 7.34, 19.653], [5.402, 7.295, 23.504], [1.971, 10.493, 18.268], [5.402, 3.796, 23.512], [7.99, 2.047, 22.404], [8.008, 2.21, 20.282], [10.427, 9.602, 16.367], [1.625, 3.798, 22.12], [2.329, 6.992, 18.267], [5.65, 0.668, 19.811], [9.402, 7.297, 21.915], [6.875, 0.296, 22.117], [7.641, 6.864, 15.326], [9.427, 0.559, 18.638], [7.554, 0.315, 19.633], [0.15, 3.798, 23.509], [6.055, 0.252, 16.046], [2.739, 5.55, 22.404], [1.294, 5.55, 23.928], [9.406, 0.302, 21.919], [1.2, 4.123, 17.542], [4.153, 7.295, 21.92], [6.547, 2.044, 23.93], [3.83, 0.339, 19.309], [4.584, 1.085, 17.436], [0.217, 2.702, 19.759], [9.108, 0.632, 16.682], [2.683, 1.862, 20.218], [5.373, 6.176, 19.391], [3.018, 5.42, 20.333], [0.434, 7.186, 16.102], [0.15, 7.297, 23.501], [8.094, 8.945, 20.285], [1.621, 7.298, 22.109], [4.105, 9.046, 23.876], [7.989, 9.047, 22.396], [4.958, 4.341, 19.867], [2.994, 9.133, 20.315], [6.873, 7.297, 22.109], [1.296, 9.045, 23.926], [9.336, 7.214, 19.792], [9.354, 9.048, 23.872], [4.103, 5.55, 23.882], [3.605, 3.739, 18.524], [0.621, 0.522, 19.938], [2.842, 8.454, 16.078], [0.206, 8.546, 19.243], [5.749, 3.739, 11.141], [5.411, 8.892, 15.74], [0.605, 4.433, 15.152], [9.123, 4.145, 17.486], [0.09, 5.382, 19.736], [2.836, 6.306, 14.159], [6.913, 8.448, 13.818], [4.431, 8.738, 18.21], [2.3, 5.717, 16.268], [2.777, 3.627, 13.501], [9.827, 3.653, 12.556], [1.335, 8.36, 14.022], [3.374, 3.865, 15.662], [5.189, 7.403, 13.183], [6.285, 4.026, 15.748], [10.107, 1.119, 11.052], [6.738, 5.735, 17.179]]}, "structure_after_r2SCAN": {"cell_angstrom": [10.5, 10.5, 29.0], "elements": "O O Si O O O O Si Si O O Si O O O Si O O Si Si Si O O Si O O O Si O O Si Si O O O O O Si Si O O O Si Si O O Si O O Si O O O O O O O O O Si O Si Si O O O O Si Si O O Si Hf O O O Hf Hf O O O Hf O Hf O Hf Hf O O Hf Hf O O O O Hf O O O O Hf Hf O Hf Hf O O O O O O O O O Hf Hf Hf Hf O O O O O Hf O O Hf O O O O Hf O O O Hf Hf O O O Hf O O O Y O O Y O O O O O Y O Y Y La La O O O O Y", "tags": "10001011101011000110110111110011001110110101000100010101111001010000100011221212111121222222212221121212211211221112122212211111111212221122122111111111111111111111", "positions_angstrom": [[6.926, 2.803, 13.041], [0.514, 7.755, 7.864], [7.578, 5.099, 5.903], [5.448, 2.96, 7.257], [0.669, 7.245, 11.589], [6.96, 9.418, 5.686], [8.4, 7.317, 11.335], [8.244, 6.073, 10.252], [3.337, 0.168, 9.379], [1.35, 4.02, 5.318], [8.279, 9.707, 15.161], [0.034, 3.964, 6.303], [1.425, 2.324, 12.415], [4.973, 6.635, 16.289], [3.249, 5.728, 5.549], [6.077, 6.374, 8.157], [7.47, 6.648, 5.329], [9.603, 6.21, 9.359], [9.272, 0.163, 10.007], [3.808, 7.034, 6.313], [4.25, 6.496, 12.634], [8.893, 4.067, 14.219], [5.039, 7.69, 5.484], [7.567, 3.267, 14.512], [10.613, 2.201, 15.803], [8.221, 4.659, 11.013], [4.841, 10.129, 9.857], [4.689, 8.225, 16.275], [6.71, 7.757, 7.59], [0.316, 5.029, 7.494], [6.301, 0.437, 9.617], [1.17, 0.924, 11.659], [4.504, 6.445, 7.687], [2.979, 3.756, 7.39], [4.515, 2.225, 12.284], [6.35, 1.893, 10.216], [1.674, 4.891, 11.824], [4.164, 3.02, 8.214], [10.754, 3.794, 16.049], [9.988, 9.247, 10.463], [4.05, 3.232, 5.066], [1.816, 6.084, 9.459], [5.555, 2.891, 5.651], [9.802, 8.133, 11.634], [9.461, 0.794, 8.497], [3.743, 1.508, 8.622], [9.966, 0.881, 6.967], [7.704, 10.283, 10.28], [0.534, 10.145, 6.655], [2.902, 4.169, 5.799], [2.411, 9.718, 8.394], [6.664, 6.211, 9.691], [6.595, 4.036, 5.139], [4.654, 4.97, 12.331], [0.008, 2.388, 6.691], [5.238, 1.835, 14.75], [6.338, 0.177, 13.3], [3.232, 7.084, 11.44], [2.307, 0.547, 10.569], [0.559, 6.25, 8.505], [9.084, 4.483, 5.737], [5.701, 1.656, 13.176], [1.488, 8.949, 7.309], [4.504, 3.959, 9.459], [8.576, 0.774, 6.157], [6.12, 1.372, 5.476], [6.996, 5.216, 7.438], [7.029, 0.372, 6.412], [1.893, 6.27, 11.058], [2.605, 8.134, 6.423], [6.599, 0.377, 8.036], [6.583, 7.89, 5.965], [9.384, 7.984, 15.55], [7.858, 1.854, 15.291], [6.935, 5.665, 23.464], [2.016, 0.417, 21.658], [5.016, 3.139, 16.453], [3.127, 9.164, 21.94], [7.537, 0.29, 17.273], [9.793, 3.915, 21.459], [8.415, 5.636, 19.773], [2.015, 4.136, 19.015], [8.873, 7.328, 17.403], [9.42, 3.976, 19.129], [4.493, 2.167, 23.428], [1.659, 8.83, 17.207], [0.54, 0.413, 23.045], [4.546, 0.418, 21.464], [9.741, 2.166, 23.419], [3.13, 2.166, 21.948], [8.377, 5.664, 21.936], [9.74, 5.669, 23.415], [6.936, 9.16, 23.464], [6.472, 3.888, 17.94], [1.684, 2.165, 23.472], [5.792, 0.411, 23.049], [4.543, 3.914, 21.464], [1.14, 10.251, 12.724], [9.625, 8.429, 13.216], [7.262, 3.912, 21.657], [4.096, 7.446, 19.213], [5.79, 7.412, 23.042], [2.332, 10.577, 17.836], [5.791, 3.913, 23.05], [8.379, 2.164, 21.941], [8.379, 2.321, 19.835], [10.746, 9.675, 15.963], [2.013, 3.915, 21.658], [2.671, 7.111, 17.858], [6.019, 0.829, 19.376], [9.79, 7.413, 21.452], [7.263, 0.413, 21.654], [7.83, 6.957, 14.933], [9.774, 0.684, 18.204], [7.912, 0.423, 19.198], [0.538, 3.914, 23.047], [6.371, 0.335, 15.667], [3.127, 5.666, 21.942], [1.683, 5.667, 23.466], [9.795, 0.418, 21.457], [1.508, 4.179, 17.099], [4.541, 7.412, 21.458], [6.936, 2.161, 23.468], [4.207, 0.438, 18.895], [4.915, 1.175, 17.044], [0.581, 2.81, 19.32], [9.422, 0.694, 16.257], [3.073, 1.98, 19.767], [5.757, 6.285, 18.942], [3.386, 5.546, 19.888], [0.829, 7.281, 15.643], [0.538, 7.414, 23.039], [8.438, 9.033, 19.818], [2.01, 7.415, 21.647], [4.493, 9.162, 23.414], [8.377, 9.163, 21.934], [5.324, 4.457, 19.428], [3.374, 9.236, 19.872], [7.261, 7.414, 21.647], [1.685, 9.161, 23.464], [9.671, 7.343, 19.294], [9.742, 9.165, 23.409], [4.491, 5.667, 23.419], [3.942, 3.907, 18.084], [0.987, 0.634, 19.49], [3.197, 8.628, 15.731], [0.582, 8.69, 18.9], [5.975, 3.816, 10.95], [5.724, 8.981, 15.299], [0.912, 4.48, 14.703], [9.454, 4.223, 17.058], [0.449, 5.492, 19.267], [3.174, 6.42, 13.867], [7.12, 8.527, 13.427], [4.854, 8.836, 17.803], [2.632, 5.794, 15.924], [3.04, 3.658, 13.217], [10.101, 3.827, 12.399], [1.804, 8.464, 13.736], [3.664, 3.939, 15.304], [5.434, 7.522, 12.76], [6.526, 4.151, 15.385], [10.128, 1.208, 10.986], [7.093, 5.877, 16.781]]}, "run_times": ["melt and quench of 2 cells with the learned potential PET-MAD, 64 runs (164 atoms): 2,254 to 5,238 s each on 4 vCPUs (AMD EPYC, Intel Xeon).", "r²SCAN relaxation, 128 runs (164 atoms): 128 to 759 s each on 16 vCPUs (AMD EPYC, Intel Xeon).", "HSE06 single point, 4 runs (164 atoms): 476 to 512 s each on 16 vCPUs (AMD EPYC)."]}